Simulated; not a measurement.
{"formula": "POCl3", "space_group": "Pnma", "property": "Bader charges", "method": {"name": "r²SCAN+rVV10, with Bader's analysis of the density", "program": "our DFT code", "known_error": "In our tests on over 100 crystals, our DFT code's and VASP's mean charges of an element differed by 0.01 e in the median, and by about 0.3 e at most, in perchlorates, where our DFT code's match a calculation with all the electrons."}, "notes": ["A Bader charge is not an oxidation state: in a salt it's usually smaller, and in an alloy it also counts how the atoms share the space.", "Our own script averages the atoms' charges, and gives any maximum of the density on a bond between two like atoms of a non-metal or metalloid to those atoms.", "The remaining notes are on the crystal's structure and ground state.", "A measured crystal that otherwise matches it is reported with a distortion to a lower symmetry, which the calculated one lacks.", "In a crystal of molecules, the gap in r²SCAN+rVV10 was typically 35 to 45% narrower than by G₀W₀ in our tests."], "caution": "The crystal's structure or ground state is in some doubt; see the notes after the results.", "structure": {"cell": {"a": 8.958, "b": 9.158, "c": 5.739}, "sites": [["P", "4c", 0.1883, 0.25, 0.1402], ["O", "4c", 0.3348, 0.25, 0.0281], ["Cl", "4c", 0.0188, 0.25, 0.9149], ["Cl", "8d", 0.1528, 0.077, 0.3437]], "relaxed_in": "r²SCAN+rVV10", "starting_structure": "a measured one from the Crystallography Open Database"}, "values": {"mean_charges_e": {"P": 3.2, "O": -1.45, "Cl": -0.59}, "mean_basin_volumes_Å3": {"P": 5.1, "O": 18.8, "Cl": 31.0}}, "ground_state": {"method": "r²SCAN+rVV10", "program": "our DFT code", "energy_above_hull_meV_per_atom": 0, "magnetic_order": "none"}, "notes_on_the_results": {"notes": ["The remaining notes are on the crystal's structure and ground state.", "The crystal's relaxation began in space group Pna2_1 with 20 atoms in the primitive cell, and ended within 0.03 Å of the higher symmetry of space group Pnma.", "Learned potentials relaxed some other structures of this formula and put them higher, and DFT didn't calculate them, so one may still be lower."]}, "run_times": {"this_property": ["Our DFT code, r²SCAN+rVV10 single point with Bader charges (20 atoms, 90 k-points): 15 s on 16 vCPUs (AMD EPYC)."]}}